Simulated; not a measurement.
{"material": "Ru(0001) on C(0001) (graphite structure)", "family": "metal films on covalent crystals", "design": {"metal": "Ru(0001)", "substrate": "graphite(0001)"}, "interface": "Ru(0001) on C(0001) (graphite structure)", "metal_structure": "hcp", "model": "A clean film on a clean face, at 0 K. It is strained to a common cell with at least six of its atoms to a layer, and never to a smaller one or a multiple of that, even where the two lattices match, so it usually meets the face at many different sites. The work of adhesion is the work to part them, or twice the metal's surface energy if that is less. The contact angle follows from it by the Young–Dupré equation.", "method": "r²SCAN+rVV10 with PAW at 450 eV, in the DFT code. The learned potential PET-MAD searched for the face's reconstruction and the film's placing, and DFT relaxed the lowest that it found, with the ceramic's lower half held and the film's outer layers rigid. There is no dipole correction. The ceramic's surface energy is for a slab 50 Å thick, with four times the layers of the one under the film and all its atoms free, by r²SCAN+rVV10, with its own PAW datasets and a smooth cutoff centred on 450 eV, with a dipole correction and 0.05 eV of smearing. A slab half as thick gives the same within 1%. Each material's crystal, the ceramic's surface energy, the metal's and an insulator's band edges were calculated once beforehand, and aren't among this design's timed runs. The crystals and edges are from the DFT code, and a surface energy whose method isn't given above is from the DFT code.", "check_against_measurements": {"summary": "This method failed its check. The work of adhesion was compared with published wetting, mostly read at second hand. Nearly all is of liquid drops, whose works were divided by 0.78, the median ratio of the liquids' measured tensions to the calculated surface energies. On 27 pairs, changes were 0.65 J/m² off, where 0.45 was allowed and predicting none gives 0.61, and the values were 0.7 J/m² too high on average, perhaps because the measured faces were oxidised. Changes of metal on one crystal were 0.44 off, against 0.70, and changes of crystal 0.92, against 0.36. The angle was not scored, and the height and the barrier are unchecked. Only six of the listed crystals were compared, and no film of Sb, Bi or a compound.", "properties": {}}, "known_limit": "The work to part is the strained film's, while the metal's surface energy is the unstrained one. The contact angle, the cap on the work of adhesion and any interface energy therefore mix the two, and may be biased where the strain changes the film's area by over 5%, as it does in this cell. The size of that bias wasn't calculated.", "caution": "Some of these results are doubtful; see the notes after them.", "work_of_adhesion_J_per_m2": 0.9, "work_to_part_J_per_m2": 0.9, "work_to_part_before_sides_relax_J_per_m2": 1.15, "work_to_part_by_PET_MAD_J_per_m2": -0.06, "given_back_as_sides_relax_J_per_m2": {"film": 0.03, "ceramic": 0.22}, "contact_angle_degrees": 136, "metal_surface_energy_J_per_m2": 3.24, "ceramic_surface_energy_mean_of_both_faces_J_per_m2": 0.22, "first_layer_above_highest_ceramic_atom_angstrom": 2.22, "first_layer_to_nearest_ceramic_atom": {"Ru–C": {"least_angstrom": 2.29, "mean_angstrom": 2.39, "film_atoms": 7, "film_atoms_near_the_least": 6, "near_means_within_angstrom": 0.35}}, "in_the_top_angstrom_of_a_cell_of_the_bare_face": "2 C", "area_angstrom2": 47.0, "film_principal_strains": [0.0327, 0.0327], "angle_as_laid_between_film_shortest_in_plane_bond_and_face_shortest_repeat_degrees": 19.1, "k_mesh": [4, 4, 1], "structure_relaxed_by_PET_MAD": {"cell_angstrom": [[7.365, 0.0, 0.0], [-3.683, 6.379, 0.0], [0.0, 0.0, 30.852]], "elements": ["C", "C", "C", "C", "C", "C", "C", "C", "C", "C", "C", "C", "C", "C", "C", "C", "C", "C", "C", "C", "C", "C", "C", "C", "C", "C", "C", "C", "C", "C", "C", "C", "C", "C", "C", "C", "C", "C", "C", "C", "C", "C", "C", "C", "C", "C", "C", "C", "C", "C", "C", "C", "C", "C", "C", "C", "C", "C", "C", "C", "C", "C", "C", "C", "C", "C", "C", "C", "C", "C", "C", "C", "Ru", "Ru", "Ru", "Ru", "Ru", "Ru", "Ru", "Ru", "Ru", "Ru", "Ru", "Ru", "Ru", "Ru", "Ru", "Ru", "Ru", "Ru", "Ru", "Ru", "Ru", "Ru", "Ru", "Ru", "Ru", "Ru", "Ru", "Ru"], "positions_angstrom": [[3.646, 6.362, 5.5], [6.101, 2.109, 5.5], [4.874, 4.235, 5.5], [-1.264, 6.362, 5.5], [1.191, 2.109, 5.5], [-0.037, 4.235, 5.5], [1.191, 6.362, 5.5], [3.646, 2.109, 5.5], [2.418, 4.235, 5.5], [1.191, 0.692, 5.5], [-0.037, 2.818, 5.5], [-1.264, 4.944, 5.5], [3.646, 0.692, 5.5], [2.418, 2.818, 5.5], [1.191, 4.944, 5.5], [6.101, 0.692, 5.5], [4.873, 2.818, 5.5], [3.646, 4.944, 5.5], [0.0, 0.0, 9.065], [-1.228, 2.126, 9.065], [-2.455, 4.252, 9.065], [2.455, 0.0, 9.065], [1.228, 2.126, 9.065], [0.0, 4.252, 9.065], [4.91, 0.0, 9.065], [3.683, 2.126, 9.065], [2.455, 4.252, 9.065], [0.0, 1.418, 9.065], [-1.228, 3.544, 9.065], [-2.455, 5.67, 9.065], [2.455, 1.418, 9.065], [1.228, 3.544, 9.065], [0.0, 5.67, 9.065], [4.91, 1.418, 9.065], [3.683, 3.544, 9.065], [2.455, 5.67, 9.065], [-0.059, 0.018, 12.946], [-1.287, 2.144, 12.947], [-2.514, 4.27, 12.943], [2.396, 0.018, 12.943], [1.168, 2.144, 12.947], [-0.059, 4.27, 12.944], [4.851, 0.018, 12.947], [3.624, 2.144, 12.948], [2.396, 4.27, 12.947], [1.168, 0.726, 12.945], [-0.059, 2.852, 12.946], [-1.287, 4.979, 12.943], [3.623, 0.726, 12.948], [2.396, 2.852, 12.947], [1.168, 4.979, 12.947], [6.078, 0.726, 12.948], [4.851, 2.852, 12.946], [3.623, 4.979, 12.944], [-0.139, 0.097, 16.704], [-1.391, 2.235, 16.706], [-2.604, 4.357, 16.504], [2.304, 0.086, 16.503], [1.069, 2.227, 16.707], [-0.165, 4.35, 16.513], [4.749, 0.085, 16.7], [3.526, 2.216, 16.699], [2.308, 4.351, 16.717], [-0.15, 1.512, 16.718], [-1.388, 3.649, 16.511], [-2.599, 5.765, 16.506], [2.308, 1.502, 16.692], [1.059, 3.64, 16.712], [-0.161, 5.757, 16.507], [4.755, 1.518, 16.696], [3.536, 3.652, 16.695], [2.298, 5.766, 16.713], [2.308, 11.497, 19.111], [3.852, 6.911, 19.054], [4.432, 9.684, 19.055], [8.612, 6.059, 19.063], [6.501, 7.857, 19.052], [7.038, 10.55, 19.049], [1.825, 8.751, 19.068], [2.846, 9.967, 21.097], [0.72, 11.789, 21.092], [4.94, 8.144, 21.086], [5.466, 10.885, 21.089], [7.046, 6.339, 21.096], [7.575, 9.062, 21.089], [2.311, 7.237, 21.102], [2.31, 11.491, 23.224], [3.888, 6.935, 23.224], [4.414, 9.668, 23.224], [8.623, 6.024, 23.224], [6.518, 7.846, 23.224], [7.044, 10.58, 23.224], [1.784, 8.757, 23.224], [2.836, 9.972, 25.352], [0.731, 11.795, 25.352], [4.94, 8.15, 25.352], [5.466, 10.884, 25.352], [7.045, 6.327, 25.352], [7.571, 9.061, 25.352], [2.31, 7.239, 25.352]]}, "structure_relaxed_by_DFT": {"cell_angstrom": [[7.365, 0.0, 0.0], [-3.683, 6.379, 0.0], [0.0, 0.0, 30.852]], "elements": ["C", "C", "C", "C", "C", "C", "C", "C", "C", "C", "C", "C", "C", "C", "C", "C", "C", "C", "C", "C", "C", "C", "C", "C", "C", "C", "C", "C", "C", "C", "C", "C", "C", "C", "C", "C", "C", "C", "C", "C", "C", "C", "C", "C", "C", "C", "C", "C", "C", "C", "C", "C", "C", "C", "C", "C", "C", "C", "C", "C", "C", "C", "C", "C", "C", "C", "C", "C", "C", "C", "C", "C", "Ru", "Ru", "Ru", "Ru", "Ru", "Ru", "Ru", "Ru", "Ru", "Ru", "Ru", "Ru", "Ru", "Ru", "Ru", "Ru", "Ru", "Ru", "Ru", "Ru", "Ru", "Ru", "Ru", "Ru", "Ru", "Ru", "Ru", "Ru"], "positions_angstrom": [[3.646, 6.362, 5.5], [6.101, 2.109, 5.5], [4.874, 4.235, 5.5], [-1.264, 6.362, 5.5], [1.191, 2.109, 5.5], [-0.037, 4.235, 5.5], [1.191, 6.362, 5.5], [3.646, 2.109, 5.5], [2.418, 4.235, 5.5], [1.191, 0.692, 5.5], [-0.037, 2.818, 5.5], [-1.264, 4.944, 5.5], [3.646, 0.692, 5.5], [2.418, 2.818, 5.5], [1.191, 4.944, 5.5], [6.101, 0.692, 5.5], [4.873, 2.818, 5.5], [3.646, 4.944, 5.5], [0.0, 0.0, 9.065], [-1.228, 2.126, 9.065], [-2.455, 4.252, 9.065], [2.455, 0.0, 9.065], [1.228, 2.126, 9.065], [0.0, 4.252, 9.065], [4.91, 0.0, 9.065], [3.683, 2.126, 9.065], [2.455, 4.252, 9.065], [0.0, 1.418, 9.065], [-1.228, 3.544, 9.065], [-2.455, 5.67, 9.065], [2.455, 1.418, 9.065], [1.228, 3.544, 9.065], [0.0, 5.67, 9.065], [4.91, 1.418, 9.065], [3.683, 3.544, 9.065], [2.455, 5.67, 9.065], [-0.078, 0.054, 12.493], [-1.305, 2.18, 12.495], [-2.532, 4.306, 12.484], [2.377, 0.053, 12.484], [1.15, 2.18, 12.499], [-0.078, 4.306, 12.485], [4.832, 0.054, 12.494], [3.605, 2.18, 12.498], [2.377, 4.306, 12.498], [1.15, 0.762, 12.491], [-0.078, 2.889, 12.493], [-1.305, 5.015, 12.478], [3.605, 0.762, 12.492], [2.377, 2.889, 12.501], [1.149, 5.015, 12.492], [6.06, 0.762, 12.498], [4.833, 2.889, 12.492], [3.605, 5.015, 12.492], [-0.107, 0.119, 15.961], [-1.365, 2.259, 15.958], [-2.574, 4.381, 15.714], [2.336, 0.105, 15.713], [1.1, 2.249, 16.0], [-0.139, 4.369, 15.71], [4.776, 0.099, 15.958], [3.553, 2.239, 16.0], [2.335, 4.368, 16.001], [-0.128, 1.534, 15.99], [-1.362, 3.672, 15.709], [-2.567, 5.789, 15.713], [2.337, 1.518, 15.962], [1.083, 3.662, 15.962], [-0.131, 5.774, 15.709], [4.786, 1.533, 15.99], [3.567, 3.676, 15.964], [2.329, 5.789, 15.992], [2.322, 11.452, 18.272], [3.874, 6.862, 18.217], [4.444, 9.654, 18.206], [8.62, 6.027, 18.219], [6.502, 7.812, 18.209], [7.07, 10.516, 18.205], [1.842, 8.71, 18.216], [2.856, 9.925, 20.245], [0.73, 11.75, 20.245], [4.951, 8.106, 20.246], [5.472, 10.847, 20.246], [7.056, 6.301, 20.246], [7.587, 9.026, 20.246], [2.321, 7.2, 20.254], [2.32, 11.453, 22.32], [3.898, 6.897, 22.32], [4.425, 9.631, 22.32], [8.633, 5.986, 22.32], [6.529, 7.808, 22.32], [7.055, 10.542, 22.32], [1.794, 8.72, 22.32], [2.846, 9.935, 24.448], [0.742, 11.757, 24.448], [4.951, 8.112, 24.448], [5.477, 10.846, 24.448], [7.055, 6.29, 24.448], [7.581, 9.024, 24.448], [2.32, 7.201, 24.448]]}, "notes_on_the_results": {"warnings": ["The ceramic itself would cleave for less than the work of adhesion, at 0.43 J/m².", "The film lies on a thinner slab than the surface energy is for, and wasn't tried on a thicker one.", "PET-MAD has no long-range dispersion, and widens the gaps between this crystal's layers. The lowest is held 6% too wide. DFT may have stopped before the upper ones closed, so a rise of the whole top layer isn't the film's doing, and the work to part may be a little low."]}, "run_times": ["search of a film's placings with PET-MAD (100 atoms): 72 s on 16 vCPUs (AMD EPYC).", "r²SCAN+rVV10 relaxation of a slab, 5 runs (28 to 100 atoms): 66 to 498 s each on 16 vCPUs (Intel Xeon)."]}